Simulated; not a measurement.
{"formula": "Cs4K2SbAs", "space_group": "P-6m2", "property": "relaxed structure and formation energy", "method": {"name": "r²SCAN+rVV10", "program": "dft"}, "notes": ["A learned potential took the relaxation's first steps, and DFT finished it. No distortion of lower symmetry was looked for, except any that an order of spins or orbitals brings, so the crystal may be unstable against one.", "The values with spin–orbit coupling rest on a further run, with no atom moved. All the others leave it out.", "The hull is built from a list of measured and predicted phases of these elements, in the same method. Most of those were relaxed by a learned potential and then loosely by DFT, which in a few left the potential's cell as it was.", "A label such as Cs1 counts that element's sites, in the structure's order.", "Our list of phases has no other structure of this formula, so none was compared."], "caution": "Some of these results are doubtful; see the notes after them.", "values": {"formation_energy_eV_per_atom": -0.52, "energy_above_hull_meV_per_atom": 13, "cohesive_energy_eV_per_atom": 1.87, "band_gap_eV": 0.45, "gap_is_direct": false, "least_direct_gap_eV": 0.62, "density_g_per_cm3": 3.63, "volume_Å3_per_atom": 46.12, "magnetic_order": "none", "formation_energy_with_spin_orbit_eV_per_atom": -0.522, "band_gap_with_spin_orbit_eV": 0.43, "least_direct_gap_with_spin_orbit_eV": 0.51, "dimensions_of_bonding": 3, "is_polar": false, "nearest_neighbours_Å": {"K–As": 3.49, "K–Sb": 3.49, "Cs–Cs": 3.76, "Cs–As": 3.83}, "neighbours": {"Cs1": "4 Cs (1 at 3.76 and 3 at 4.00 Å), 1 Sb at 3.95 Å, 3 As at 3.96 Å and 3 K at 3.96 Å", "Cs2": "1 As at 3.83 Å, 4 Cs at 4.00 Å, 3 K at 4.02 Å and 3 Sb at 4.02 Å", "K1": "3 Sb at 3.49 Å and 6 Cs at 4.02 Å", "K2": "3 As at 3.49 Å and 6 Cs at 3.96 Å", "Sb": "3 K at 3.49 Å and 8 Cs (2 at 3.95 and 6 at 4.02 Å)", "As": "3 K at 3.49 Å and 8 Cs (2 at 3.83 and 6 at 3.96 Å)"}, "lowest_mixture_of_other_formulas": [{"formula": "Cs2KAs", "space_group": "P6_3/mmc", "share_of_atoms": 0.5, "formation_energy_eV_per_atom": -0.478, "structure_is_from": "OQMD"}, {"formula": "CsK2Sb", "space_group": "Fm-3m", "share_of_atoms": 0.25, "formation_energy_eV_per_atom": -0.595, "structure_is_from": "the Materials Project"}, {"formula": "Cs3Sb", "space_group": "Pmmn", "share_of_atoms": 0.25, "formation_energy_eV_per_atom": -0.578, "structure_is_from": "our own calculations"}], "energy_above_that_mixture_meV_per_atom": 13}, "structure": {"cell": {"a": 6.042, "c": 11.67}, "sites": [["Cs", "2g", 0, 0, 0.3389], ["Cs", "2h", "1/3", "2/3", 0.1714], ["K", "1e", "2/3", "1/3", 0], ["K", "1f", "2/3", "1/3", 0.5], ["Sb", "1a", 0, 0, 0], ["As", "1d", "1/3", "2/3", 0.5]], "relaxed_in": "r²SCAN+rVV10", "before_relaxation": {"source": "a calculated one from the Open Quantum Materials Database", "space_group": "P-6m2", "cell": {"a": 6.167, "c": 11.924}, "sites": [["Cs", "2g", 0, 0, 0.3387], ["Cs", "2h", "1/3", "2/3", 0.1709], ["K", "1e", "2/3", "1/3", 0], ["K", "1f", "2/3", "1/3", 0.5], ["Sb", "1a", 0, 0, 0], ["As", "1d", "1/3", "2/3", 0.5]]}}, "notes_on_the_results": {"notes": ["With a gap as narrow as this crystal's, r²SCAN+rVV10 can put the wrong valley lowest, as it does in Ge.", "The formation energy is relative to bcc Cs, bcc K, rhombohedral Sb and grey As.", "No moments survive from a start with parallel spins.", "The band gap is indirect, from M to Γ. The least direct gap lies at Γ.", "In r²SCAN+rVV10, a gap as narrow as this crystal's is often half the real one, or less."], "on_the_method": {"known_error": "On compounds with a large volume per atom in our tests, it missed measured formation enthalpies by 0.06 eV per atom and volumes by 1.7% on average. Its competing phases and elements may have used any of our builds. Put on one zero, their energies agreed within 0.13 meV per atom in nine of ten, but about one magnetic run in fifty ended in another state."}}, "run_times": {"relaxation_and_ground_state": ["The learned potential PET-MAD, first guess at the structure, which DFT may not use (8 atoms): 12 s on 4 vCPUs (AMD EPYC).", "r²SCAN+rVV10 single point, 2 runs (8 atoms): 13 s (48 k-points) and 20 s (32 k-points, spin-polarised) on 4 vCPUs (Intel Xeon).", "r²SCAN+rVV10 relaxation (8 atoms, 75 k-points, 6 steps): 26 s on 4 vCPUs (Intel Xeon).", "r²SCAN+rVV10 relaxation (8 atoms, 144 k-points, 2 steps): 9 s on 16 vCPUs (AMD EPYC).", "r²SCAN+rVV10 single point with band energies (8 atoms, 75 k-points, bands at 56 k-points): 17 s on 16 vCPUs (Intel Xeon).", "r²SCAN+rVV10 single point with band energies (8 atoms, 75 k-points, bands at 18 k-points): 22 s on 4 vCPUs (Intel Xeon).", "r²SCAN+rVV10+SOC single point with band energies (8 atoms, 48 k-points, bands at 10 k-points): 10 s on 16 vCPUs (Intel Xeon).", "Together these used 16 vCPU-minutes."]}}